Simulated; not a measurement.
{"material": "amorphous Hf₀.₉Si₀.₁O₂ on Ge", "family": "amorphous insulators on silicon, germanium and other cubic channels", "design": {"channel": "Ge", "host": "Hf", "guest": "Si", "share": 0.1, "nitrogen": 0}, "what": "one periodic stack of amorphous Hf₀.₉Si₀.₁O₂ and Ge(001), with two interfaces", "formula": "Hf37Ge88O98Si4", "method": "A stack is periodic, with two abrupt interfaces on Ge(001), and has no native oxide, interlayer, hydrogen or fixed charge. The insulator has just enough extra anions to take the electrons of the faces' cut bonds. The insulator was melted and quenched between the faces by the learned potential PET-MAD, with every mass set to 25 u, under restraints that keep the channel whole, its back bonds free of anions, the anions apart and the film unpolarised. Then r²SCAN relaxed it for up to about eight steps at one k-point, with the channel's inner planes held, and lined up the two sides by the potentials at their atoms. The insulator's edges are medians over 6 cells of the glass alone, which PET-MAD quenched and r²SCAN relaxed. They are from PBE0 with 1/ε∞ of exact exchange, in one snapshot of PET-MAD's zero-point and 300 K vibrations. The channel's edges are HSE06's at r²SCAN's lattice, with the valence edge raised as spin–orbit coupling raises r²SCAN's. The code is our DFT code, but for the channel's lattice and spin–orbit shift and the glass's ε∞, which are VASP's.", "check_against_measurements": {"summary": "This method failed its check, against internal photoemission from one group on 12 channels and photoemission from seven groups on silicon. Between channels, a change in the insulator's conduction edge over the channel's valence edge was 0.68 eV off (root mean square), where 0.5 was allowed and predicting no change gives 0.70. A change of insulator was 0.69 eV off for electrons, against 0.64, and 0.87 for holes, against 0.92. Without silica, both were about twice as far off as predicting no change. Against internal photoemission, the conduction edges of insulators other than silica lay 0.5 eV too low on silicon, on average, and 0.5 eV too high on germanium. Barriers for holes were 0.7 eV too high on average, and Al₂O₃'s and HfO₂'s on silicon 0.9 to 2.3 eV too high. Nine of the alloy channels weren't compared, SiGe among them. The channel's gap, which the barrier for electrons subtracts, is unchecked, as are the density, the permittivity and the bonds.", "properties": {}}, "caveats": ["The potential feels no long-range field, and it sets where the ions near the interface end up, and so the interface's dipole. Melting eight pairs again in r²SCAN moved their mean barriers by up to 0.7 eV, and the standard errors leave that out.", "A stack has a gap if r²SCAN gives it over 0.3 eV at its one k-point. The others are averaged in, and the mean is unsound if they are the majority.", "By our own rule, a cell is partly crystallised if its cations' strongest Bragg peak is over half a perfect crystal's. Glassy ones have 0.15 to 0.4 of it, and some lie between.", "The hybrid's gaps of these glasses can miss those of real films by about 2 eV either way. Silica's is 9.9 eV against a measured 8.9 (Afanas'ev and Stesmans, 2000)."], "against_photoemission": "This very pair wasn't compared. In the check's HfO₂ on Ge, the insulator's conduction edge over the channel's valence edge is 0.52 eV above one group's measured value, and the barrier for holes is within 0.1 eV of what follows from that group's gap of the insulator. This design may miss by another amount.", "this_stack": {"electron_barrier_ev": 2.413, "hole_barrier_ev": 3.449, "r2scan_gap_at_one_k_point_ev": 0.661}, "mean_of_all_stacks": {"electron_barrier_ev": 2.826, "hole_barrier_ev": 3.035, "percent_with_a_gap": 90.0}, "partly_crystallised": false, "strongest_bragg_peak_of_the_cations": 0.209, "mean_atom_of_the_channel_faces": {"bonds_to_insulator_anions": 2.062, "bonds_to_insulator_cations": 0.0, "bonds_along_the_face": 0.0, "share_with_under_four_bonds": 0.0}, "largest_force_left_ev_angstrom": 0.078, "quench_ps": 14.1, "structure_from_learned_potential": {"lattice_angstrom": [[11.361, 0.0, 0.0], [0.0, 11.361, 0.0], [0.0, 0.0, 31.215]], "sites_fractional": [["Ge", 0.9841, 0.9901, 0.4534], ["Ge", 0.2572, 0.2705, 0.4579], ["Ge", 0.0336, 0.5114, 0.4551], ["Ge", 0.2397, 0.7158, 0.4551], ["Ge", 0.5264, 0.011, 0.4641], ["Ge", 0.7399, 0.2204, 0.4576], ["Ge", 0.4964, 0.4442, 0.4671], ["Ge", 0.7848, 0.7707, 0.4545], ["Ge", 0.1369, 0.3791, 0.4061], ["Ge", 0.3752, 0.1188, 0.4173], ["Ge", 0.1314, 0.8698, 0.413], ["Ge", 0.3901, 0.606, 0.4157], ["Ge", 0.6295, 0.3624, 0.4122], ["Ge", 0.8751, 0.1219, 0.407], ["Ge", 0.6295, 0.8746, 0.4131], ["Ge", 0.8854, 0.6205, 0.4115], ["Ge", 0.0021, 0.253, 0.3648], ["Ge", 0.2523, 0.9997, 0.3674], ["Ge", 0.0024, 0.7511, 0.3652], ["Ge", 0.26, 0.5044, 0.3634], ["Ge", 0.4963, 0.2441, 0.3668], ["Ge", 0.7466, 0.9981, 0.3638], ["Ge", 0.501, 0.7471, 0.3684], ["Ge", 0.7505, 0.4988, 0.3672], ["Ge", 0.125, 0.125, 0.3185], ["Ge", 0.375, 0.375, 0.3185], ["Ge", 0.125, 0.625, 0.3185], ["Ge", 0.375, 0.875, 0.3185], ["Ge", 0.625, 0.125, 0.3185], ["Ge", 0.875, 0.375, 0.3185], ["Ge", 0.625, 0.625, 0.3185], ["Ge", 0.875, 0.875, 0.3185], ["Ge", 0.0, 0.0, 0.273], ["Ge", 0.25, 0.25, 0.273], ["Ge", 0.0, 0.5, 0.273], ["Ge", 0.25, 0.75, 0.273], ["Ge", 0.5, 0.0, 0.273], ["Ge", 0.75, 0.25, 0.273], ["Ge", 0.5, 0.5, 0.273], ["Ge", 0.75, 0.75, 0.273], ["Ge", 0.125, 0.375, 0.2275], ["Ge", 0.375, 0.125, 0.2275], ["Ge", 0.125, 0.875, 0.2275], ["Ge", 0.375, 0.625, 0.2275], ["Ge", 0.625, 0.375, 0.2275], ["Ge", 0.875, 0.125, 0.2275], ["Ge", 0.625, 0.875, 0.2275], ["Ge", 0.875, 0.625, 0.2275], ["Ge", 0.0, 0.25, 0.182], ["Ge", 0.25, 0.0, 0.182], ["Ge", 0.0, 0.75, 0.182], ["Ge", 0.25, 0.5, 0.182], ["Ge", 0.5, 0.25, 0.182], ["Ge", 0.75, 0.0, 0.182], ["Ge", 0.5, 0.75, 0.182], ["Ge", 0.75, 0.5, 0.182], ["Ge", 0.125, 0.125, 0.1365], ["Ge", 0.375, 0.375, 0.1365], ["Ge", 0.125, 0.625, 0.1365], ["Ge", 0.375, 0.875, 0.1365], ["Ge", 0.625, 0.125, 0.1365], ["Ge", 0.875, 0.375, 0.1365], ["Ge", 0.625, 0.625, 0.1365], ["Ge", 0.875, 0.875, 0.1365], ["Ge", 0.9966, 0.0071, 0.0881], ["Ge", 0.2467, 0.252, 0.0912], ["Ge", 0.9987, 0.4968, 0.0907], ["Ge", 0.2433, 0.7602, 0.0919], ["Ge", 0.5087, 0.9892, 0.093], ["Ge", 0.7516, 0.2528, 0.0919], ["Ge", 0.5008, 0.5036, 0.0896], ["Ge", 0.749, 0.7502, 0.0884], ["Ge", 0.1283, 0.3808, 0.044], ["Ge", 0.3758, 0.114, 0.0551], ["Ge", 0.1289, 0.8887, 0.0427], ["Ge", 0.3733, 0.6395, 0.0494], ["Ge", 0.6339, 0.379, 0.0455], ["Ge", 0.8786, 0.1449, 0.0428], ["Ge", 0.6307, 0.879, 0.0409], ["Ge", 0.8666, 0.6137, 0.0443], ["Ge", 0.9923, 0.2862, 0.9885], ["Ge", 0.2826, 0.0003, 0.9977], ["Ge", 0.0199, 0.726, 0.0093], ["Ge", 0.2416, 0.5325, 0.0021], ["Ge", 0.5068, 0.2315, 0.0144], ["Ge", 0.7249, 0.0441, 0.0], ["Ge", 0.4751, 0.774, 0.001], ["Ge", 0.7641, 0.4763, 0.9897], ["O", 0.6698, 0.476, 0.9431], ["O", 0.8544, 0.4091, 0.8684], ["O", 0.0184, 0.3349, 0.5824], ["O", 0.3811, 0.8865, 0.9804], ["O", 0.6299, 0.1516, 0.71], ["O", 0.2721, 0.7022, 0.6571], ["O", 0.6236, 0.348, 0.825], ["Hf", 0.8931, 0.7402, 0.667], ["O", 0.9028, 0.0737, 0.8773], ["O", 0.7872, 0.0227, 0.9484], ["O", 0.4477, 0.9888, 0.7068], ["Hf", 0.2434, 0.0109, 0.8928], ["Hf", 0.3121, 0.8776, 0.5444], ["O", 0.0411, 0.2807, 0.8578], ["O", 0.4017, 0.5427, 0.7239], ["O", 0.8801, 0.4687, 0.7714], ["Hf", 0.1625, 0.2182, 0.7267], ["O", 0.0895, 0.5801, 0.7133], ["O", 0.8992, 0.965, 0.8048], ["O", 0.0599, 0.7877, 0.6483], ["O", 0.8124, 0.1703, 0.6511], ["Hf", 0.0899, 0.9567, 0.6876], ["Hf", 0.6871, 0.3426, 0.5544], ["Hf", 0.829, 0.1756, 0.7157], ["O", 0.4751, 0.3373, 0.6812], ["O", 0.6625, 0.8249, 0.7503], ["O", 0.2689, 0.1904, 0.8749], ["Hf", 0.3715, 0.0398, 0.7628], ["O", 0.0684, 0.5863, 0.8941], ["Hf", 0.6838, 0.377, 0.8851], ["O", 0.1724, 0.2025, 0.6597], ["O", 0.8928, 0.8885, 0.5734], ["O", 0.9468, 0.8437, 0.8751], ["O", 0.1561, 0.2478, 0.4993], ["O", 0.1964, 0.6524, 0.785], ["O", 0.84, 0.6781, 0.6076], ["Si", 0.1596, 0.7074, 0.6224], ["Hf", 0.025, 0.4088, 0.9026], ["Si", 0.8369, 0.1295, 0.9185], ["O", 0.8024, 0.2732, 0.5078], ["Hf", 0.3833, 0.7833, 0.8456], ["Hf", 0.0263, 0.9958, 0.5578], ["Hf", 0.2513, 0.6503, 0.7208], ["O", 0.4378, 0.8861, 0.6024], ["O", 0.2062, 0.412, 0.8834], ["O", 0.1572, 0.8926, 0.9268], ["O", 0.2451, 0.9622, 0.6495], ["Hf", 0.9236, 0.3332, 0.8107], ["O", 0.622, 0.3911, 0.6166], ["Hf", 0.5469, 0.6941, 0.7322], ["Hf", 0.3905, 0.8517, 0.6637], ["O", 0.388, 0.2826, 0.9843], ["Hf", 0.7992, 0.0148, 0.6119], ["O", 0.3872, 0.7663, 0.7248], ["O", 0.3718, 0.3577, 0.4814], ["O", 0.9741, 0.3509, 0.663], ["O", 0.0695, 0.2777, 0.7774], ["O", 0.625, 0.0392, 0.639], ["Hf", 0.5243, 0.0343, 0.5774], ["Si", 0.9617, 0.9683, 0.8507], ["Hf", 0.1464, 0.8362, 0.7935], ["O", 0.8857, 0.8803, 0.4736], ["O", 0.4413, 0.1596, 0.6252], ["O", 0.2687, 0.359, 0.7213], ["O", 0.6307, 0.1237, 0.4799], ["O", 0.9424, 0.2023, 0.9421], ["Hf", 0.8412, 0.8538, 0.7608], ["O", 0.2057, 0.0446, 0.7302], ["Hf", 0.6919, 0.5577, 0.6238], ["O", 0.9008, 0.1359, 0.5749], ["O", 0.3216, 0.9004, 0.7987], ["O", 0.4892, 0.9563, 0.5154], ["Hf", 0.7459, 0.7748, 0.5627], ["O", 0.632, 0.5893, 0.6853], ["Hf", 0.4766, 0.5418, 0.9217], ["O", 0.1253, 0.1325, 0.5819], ["O", 0.2834, 0.1895, 0.7821], ["Hf", 0.002, 0.2, 0.63], ["Hf", 0.2077, 0.5682, 0.8477], ["Hf", 0.9956, 0.2646, 0.5239], ["O", 0.3245, 0.4488, 0.8175], ["O", 0.4831, 0.361, 0.7624], ["O", 0.3672, 0.6272, 0.8794], ["O", 0.783, 0.0102, 0.7319], ["O", 0.1344, 0.6388, 0.9821], ["O", 0.1575, 0.9313, 0.5252], ["Hf", 0.0534, 0.7612, 0.913], ["Hf", 0.5883, 0.2338, 0.6491], ["O", 0.1187, 0.3317, 0.9512], ["O", 0.6038, 0.1366, 0.9853], ["O", 0.9836, 0.0806, 0.5012], ["O", 0.8052, 0.2235, 0.7826], ["O", 0.5123, 0.682, 0.9578], ["O", 0.9466, 0.767, 0.9618], ["Hf", 0.7583, 0.508, 0.7239], ["O", 0.2039, 0.7593, 0.8526], ["O", 0.5573, 0.8058, 0.6767], ["O", 0.4629, 0.365, 0.9067], ["O", 0.266, 0.0927, 0.9508], ["O", 0.3443, 0.0554, 0.5613], ["O", 0.4727, 0.6825, 0.8016], ["O", 0.0959, 0.5827, 0.6154], ["O", 0.1307, 0.6191, 0.4781], ["O", 0.6313, 0.1885, 0.5784], ["O", 0.5803, 0.4263, 0.5157], ["Hf", 0.0088, 0.5937, 0.7675], ["O", 0.0008, 0.1305, 0.7077], ["O", 0.0693, 0.4822, 0.8168], ["O", 0.7801, 0.8757, 0.6572], ["O", 0.9814, 0.4227, 0.4966], ["O", 0.3211, 0.4908, 0.9549], ["O", 0.7325, 0.2186, 0.9044], ["O", 0.9928, 0.012, 0.6348], ["O", 0.2171, 0.7707, 0.5823], ["Hf", 0.9605, 0.4724, 0.6183], ["O", 0.7391, 0.7157, 0.5041], ["Hf", 0.2737, 0.1115, 0.617], ["O", 0.8076, 0.455, 0.582], ["Hf", 0.5051, 0.5006, 0.8106], ["Hf", 0.6347, 0.9596, 0.6978], ["O", 0.5195, 0.1071, 0.7861], ["O", 0.6196, 0.6718, 0.587], ["O", 0.8475, 0.546, 0.6664], ["Hf", 0.2077, 0.2987, 0.8266], ["Si", 0.4047, 0.3972, 0.7194], ["O", 0.1675, 0.8209, 0.7302], ["O", 0.9857, 0.7557, 0.793], ["O", 0.8545, 0.6764, 0.7318], ["O", 0.5827, 0.5342, 0.8679], ["O", 0.6309, 0.5544, 0.7669], ["O", 0.7301, 0.3379, 0.7173], ["O", 0.9037, 0.4153, 0.967], ["O", 0.3892, 0.9235, 0.882], ["Hf", 0.6167, 0.2426, 0.7708], ["O", 0.678, 0.9383, 0.5696], ["Hf", 0.3069, 0.3044, 0.9294], ["O", 0.952, 0.8706, 0.7128], ["O", 0.1073, 0.982, 0.8415], ["O", 0.3316, 0.7722, 0.495]]}, "structure_after_r2scan": {"lattice_angstrom": [[11.361, 0.0, 0.0], [0.0, 11.361, 0.0], [0.0, 0.0, 31.215]], "sites_fractional": [["Ge", 0.9799, 0.9851, 0.4514], ["Ge", 0.2547, 0.2684, 0.454], ["Ge", 0.0314, 0.5075, 0.454], ["Ge", 0.2371, 0.713, 0.4522], ["Ge", 0.5255, 0.0267, 0.4571], ["Ge", 0.7471, 0.226, 0.4528], ["Ge", 0.4954, 0.4377, 0.4642], ["Ge", 0.7776, 0.7705, 0.4519], ["Ge", 0.1343, 0.3798, 0.4046], ["Ge", 0.3735, 0.1233, 0.4131], ["Ge", 0.1312, 0.8692, 0.4124], ["Ge", 0.3908, 0.6061, 0.4151], ["Ge", 0.6322, 0.3652, 0.4097], ["Ge", 0.8795, 0.121, 0.405], ["Ge", 0.6267, 0.8773, 0.4115], ["Ge", 0.8829, 0.6199, 0.4119], ["Ge", 0.0033, 0.2531, 0.3628], ["Ge", 0.2508, 0.999, 0.3656], ["Ge", 0.001, 0.75, 0.3649], ["Ge", 0.2603, 0.5046, 0.3626], ["Ge", 0.497, 0.2466, 0.3647], ["Ge", 0.7468, 0.9985, 0.3626], ["Ge", 0.5, 0.7471, 0.3668], ["Ge", 0.7513, 0.5015, 0.3654], ["Ge", 0.125, 0.125, 0.3185], ["Ge", 0.375, 0.375, 0.3185], ["Ge", 0.125, 0.625, 0.3185], ["Ge", 0.375, 0.875, 0.3185], ["Ge", 0.625, 0.125, 0.3185], ["Ge", 0.875, 0.375, 0.3185], ["Ge", 0.625, 0.625, 0.3185], ["Ge", 0.875, 0.875, 0.3185], ["Ge", 0.0, 0.0, 0.273], ["Ge", 0.25, 0.25, 0.273], ["Ge", 0.0, 0.5, 0.273], ["Ge", 0.25, 0.75, 0.273], ["Ge", 0.5, 0.0, 0.273], ["Ge", 0.75, 0.25, 0.273], ["Ge", 0.5, 0.5, 0.273], ["Ge", 0.75, 0.75, 0.273], ["Ge", 0.125, 0.375, 0.2275], ["Ge", 0.375, 0.125, 0.2275], ["Ge", 0.125, 0.875, 0.2275], ["Ge", 0.375, 0.625, 0.2275], ["Ge", 0.625, 0.375, 0.2275], ["Ge", 0.875, 0.125, 0.2275], ["Ge", 0.625, 0.875, 0.2275], ["Ge", 0.875, 0.625, 0.2275], ["Ge", 0.0, 0.25, 0.182], ["Ge", 0.25, 0.0, 0.182], ["Ge", 0.0, 0.75, 0.182], ["Ge", 0.25, 0.5, 0.182], ["Ge", 0.5, 0.25, 0.182], ["Ge", 0.75, 0.0, 0.182], ["Ge", 0.5, 0.75, 0.182], ["Ge", 0.75, 0.5, 0.182], ["Ge", 0.125, 0.125, 0.1365], ["Ge", 0.375, 0.375, 0.1365], ["Ge", 0.125, 0.625, 0.1365], ["Ge", 0.375, 0.875, 0.1365], ["Ge", 0.625, 0.125, 0.1365], ["Ge", 0.875, 0.375, 0.1365], ["Ge", 0.625, 0.625, 0.1365], ["Ge", 0.875, 0.875, 0.1365], ["Ge", 0.997, 0.0062, 0.0881], ["Ge", 0.2442, 0.2532, 0.0909], ["Ge", 0.9965, 0.4967, 0.0903], ["Ge", 0.2437, 0.7584, 0.0913], ["Ge", 0.5054, 0.9906, 0.0922], ["Ge", 0.7506, 0.2539, 0.0906], ["Ge", 0.5, 0.5037, 0.0897], ["Ge", 0.7476, 0.7504, 0.0886], ["Ge", 0.1208, 0.3771, 0.0422], ["Ge", 0.3697, 0.1134, 0.0536], ["Ge", 0.1247, 0.8841, 0.0415], ["Ge", 0.3695, 0.6337, 0.0477], ["Ge", 0.6251, 0.3758, 0.0436], ["Ge", 0.8751, 0.1395, 0.0412], ["Ge", 0.6254, 0.8749, 0.0398], ["Ge", 0.8617, 0.6125, 0.0437], ["Ge", 0.9819, 0.2835, 0.9872], ["Ge", 0.2775, 0.9938, 0.9973], ["Ge", 0.0134, 0.7233, 0.0079], ["Ge", 0.2314, 0.5296, 0.0011], ["Ge", 0.4995, 0.2272, 0.0115], ["Ge", 0.7194, 0.0408, 0.9998], ["Ge", 0.4691, 0.7694, 0.9994], ["Ge", 0.7541, 0.474, 0.9879], ["O", 0.6612, 0.4681, 0.9406], ["O", 0.8297, 0.4, 0.8657], ["O", 0.9865, 0.324, 0.5836], ["O", 0.3746, 0.8815, 0.9788], ["O", 0.5993, 0.1518, 0.7047], ["O", 0.2357, 0.6972, 0.6565], ["O", 0.5959, 0.3457, 0.8213], ["Hf", 0.852, 0.7415, 0.6635], ["O", 0.8864, 0.0719, 0.876], ["O", 0.7824, 0.0257, 0.948], ["O", 0.4158, 0.9851, 0.7033], ["Hf", 0.2206, 0.0081, 0.8917], ["Hf", 0.2629, 0.8459, 0.5475], ["O", 0.0178, 0.2748, 0.8537], ["O", 0.3703, 0.5363, 0.7196], ["O", 0.8503, 0.4671, 0.7685], ["Hf", 0.13, 0.2116, 0.7222], ["O", 0.0593, 0.5735, 0.7121], ["O", 0.8547, 0.9603, 0.8049], ["O", 0.0215, 0.7719, 0.6438], ["O", 0.779, 0.1482, 0.6473], ["Hf", 0.0618, 0.9485, 0.6842], ["Hf", 0.6784, 0.3201, 0.5514], ["Hf", 0.8009, 0.1778, 0.7103], ["O", 0.438, 0.3301, 0.676], ["O", 0.6308, 0.823, 0.746], ["O", 0.2468, 0.1866, 0.8723], ["Hf", 0.3419, 0.0349, 0.7595], ["O", 0.0419, 0.5774, 0.8918], ["Hf", 0.6567, 0.3711, 0.8825], ["O", 0.1374, 0.1979, 0.6544], ["O", 0.8388, 0.8876, 0.5695], ["O", 0.9178, 0.8376, 0.8734], ["O", 0.158, 0.2371, 0.4961], ["O", 0.1653, 0.6502, 0.7828], ["O", 0.7926, 0.6765, 0.6061], ["Si", 0.1227, 0.6841, 0.623], ["Hf", 0.0004, 0.3938, 0.9015], ["Si", 0.8163, 0.1321, 0.9155], ["O", 0.8038, 0.2714, 0.5048], ["Hf", 0.3557, 0.7788, 0.8432], ["Hf", 0.9817, 0.9831, 0.5563], ["Hf", 0.2214, 0.6434, 0.7195], ["O", 0.3982, 0.8654, 0.5976], ["O", 0.1808, 0.4055, 0.8807], ["O", 0.1314, 0.8879, 0.9224], ["O", 0.2175, 0.9571, 0.6446], ["Hf", 0.897, 0.3305, 0.8073], ["O", 0.5953, 0.3702, 0.6114], ["Hf", 0.5163, 0.6911, 0.7282], ["Hf", 0.3582, 0.8462, 0.6609], ["O", 0.388, 0.2689, 0.9759], ["Hf", 0.7391, 0.0155, 0.6024], ["O", 0.3561, 0.7615, 0.7218], ["O", 0.3673, 0.3576, 0.4774], ["O", 0.924, 0.3244, 0.6661], ["O", 0.0391, 0.2725, 0.7728], ["O", 0.5718, 0.0325, 0.6354], ["Hf", 0.4759, 0.0216, 0.5709], ["Si", 0.9306, 0.9618, 0.8483], ["Hf", 0.1187, 0.8317, 0.7913], ["O", 0.8789, 0.8785, 0.4717], ["O", 0.3982, 0.1613, 0.6123], ["O", 0.2376, 0.3514, 0.7178], ["O", 0.633, 0.1339, 0.4727], ["O", 0.9137, 0.2231, 0.936], ["Hf", 0.8084, 0.8566, 0.7574], ["O", 0.1795, 0.0411, 0.7247], ["Hf", 0.6568, 0.5424, 0.62], ["O", 0.8619, 0.1258, 0.5723], ["O", 0.2936, 0.8959, 0.7959], ["O", 0.471, 0.995, 0.5077], ["Hf", 0.7009, 0.7613, 0.5592], ["O", 0.5994, 0.5839, 0.6813], ["Hf", 0.4563, 0.543, 0.9181], ["O", 0.087, 0.1346, 0.5726], ["O", 0.2529, 0.1834, 0.7785], ["Hf", 0.9642, 0.1825, 0.627], ["Hf", 0.1785, 0.5614, 0.8456], ["Hf", 0.999, 0.2548, 0.5228], ["O", 0.2967, 0.4434, 0.8143], ["O", 0.4562, 0.3566, 0.7577], ["O", 0.3418, 0.6218, 0.8768], ["O", 0.7515, 0.0117, 0.7289], ["O", 0.1273, 0.6365, 0.9807], ["O", 0.1055, 0.8941, 0.5292], ["Hf", 0.0286, 0.7553, 0.9097], ["Hf", 0.5439, 0.2226, 0.6436], ["O", 0.1055, 0.3181, 0.9488], ["O", 0.6008, 0.1341, 0.9843], ["O", 0.9732, 0.0784, 0.4984], ["O", 0.779, 0.2219, 0.7782], ["O", 0.4997, 0.6795, 0.9545], ["O", 0.9342, 0.761, 0.9613], ["Hf", 0.7271, 0.5065, 0.7216], ["O", 0.177, 0.7525, 0.8505], ["O", 0.5256, 0.8018, 0.673], ["O", 0.4461, 0.366, 0.9007], ["O", 0.2513, 0.0805, 0.9496], ["O", 0.295, 0.0233, 0.5579], ["O", 0.4405, 0.6773, 0.7986], ["O", 0.0648, 0.556, 0.6205], ["O", 0.1287, 0.6172, 0.4749], ["O", 0.6154, 0.1616, 0.5741], ["O", 0.5774, 0.4082, 0.5127], ["Hf", 0.9774, 0.5932, 0.7654], ["O", 0.9712, 0.1153, 0.702], ["O", 0.0423, 0.4778, 0.8127], ["O", 0.7432, 0.8826, 0.6528], ["O", 0.9893, 0.4155, 0.4963], ["O", 0.3064, 0.4833, 0.9529], ["O", 0.7049, 0.2098, 0.8992], ["O", 0.9875, 0.9994, 0.6267], ["O", 0.1813, 0.7215, 0.5791], ["Hf", 0.9273, 0.452, 0.6222], ["O", 0.7206, 0.7137, 0.4998], ["Hf", 0.2308, 0.1068, 0.6097], ["O", 0.7824, 0.4442, 0.582], ["Hf", 0.4782, 0.4956, 0.8082], ["Hf", 0.6042, 0.9586, 0.6942], ["O", 0.492, 0.1023, 0.7807], ["O", 0.5811, 0.6447, 0.5797], ["O", 0.8142, 0.539, 0.6639], ["Hf", 0.1815, 0.293, 0.8231], ["Si", 0.3735, 0.391, 0.7158], ["O", 0.1358, 0.8175, 0.7274], ["O", 0.9555, 0.7586, 0.7886], ["O", 0.8212, 0.6756, 0.728], ["O", 0.5617, 0.5344, 0.8645], ["O", 0.5994, 0.553, 0.7637], ["O", 0.6988, 0.3374, 0.7151], ["O", 0.8989, 0.4211, 0.9686], ["O", 0.3631, 0.92, 0.8789], ["Hf", 0.5905, 0.2392, 0.7672], ["O", 0.621, 0.9155, 0.5666], ["Hf", 0.2918, 0.3017, 0.9259], ["O", 0.9177, 0.8695, 0.7079], ["O", 0.0746, 0.9733, 0.836], ["O", 0.3179, 0.7737, 0.4949]]}, "definitions": "The barrier for holes is the channel's valence edge less the insulator's, and that for electrons is the insulator's conduction edge less the channel's. By our own rule, the glass's valence edge passes over one filled level for every 20 anions, which in oxides usually puts it 0.2 to 0.7 eV under the highest, and with nitrogen can put it further. Its conduction edge passes over up to as many empty levels that are spread over fewer than ten atoms.", "run_times": ["r²SCAN and HSE06 on the channel's crystal in our DFT code (8 atoms): 44 s on 16 vCPUs (Intel Xeon).", "melt, quench and vibrations of the glass with PET-MAD, 6 runs (99 atoms): 1,576 to 2,757 s each on 4 vCPUs (AMD EPYC).", "r²SCAN relaxation of the glass in our DFT code, 6 runs (99 atoms): 158 to 299 s each on 16 vCPUs (AMD EPYC, Intel Xeon).", "levels of the glass in our DFT code, once with HSE06 and twice with dielectric-dependent PBE0, 6 runs (99 atoms): 419 to 753 s each on 16 vCPUs (AMD EPYC, Intel Xeon).", "melt and quench of the insulator on the channel with PET-MAD, 10 runs (227 atoms): 468 to 1,348 s each on 16 vCPUs (AMD EPYC, Intel Xeon).", "r²SCAN relaxation of the stack in our DFT code, 10 runs (227 atoms): 313 to 645 s each on 16 vCPUs (AMD EPYC, Intel Xeon)."]}